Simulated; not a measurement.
{"film": "amorphous Ga–Zn oxide (Ga:Zn = 1:2)", "defect": "one or two trapped holes", "series": "Trapped holes in amorphous Ga–Zn oxide (Ga:Zn = 1:2), from site to site", "method": "Plane-wave PAW DFT in our DFT code, at the one k-point (¼, ¼, ¼) and at the film's own fixed lattice. r²SCAN found the structures, with the middle of a smooth cutoff at 330 eV in the searches and then at 540 eV. HSE06, DD-PBE0 and HISS are single points at those structures, at 510 eV. DD-PBE0 has 1/ε∞ = 0.302 of exact exchange, by the film's calculated ε∞, and HISS is a double range-separated hybrid. An even number of electrons was relaxed without spin, and then tested for a lower magnetic state in r²SCAN, but not in the hybrids. \"HSE06, relaxed\" is no single point, but has each structure converged again in HSE06. At each charge DFT relaxed starting structures about the site. Where a first round of those gave a form of the wanted sort, with an even number of electrons, a learned potential proposed more. The lowest form of that sort was taken, which needn't be the lowest in the cell. Where hops were searched, it then settled, step by step, into any lower minimum that it reaches with its charge kept, either over less than 0.2 eV or, if that minimum is no hop away, by a way no higher than its lowest hop. The film wasn't annealed about it. No atom comes or goes, and charge 0 is the perfect film. At +2 two O are bonded, as a peroxide. The first starts lay within about 3.5 Å of the chosen O, and were followed wherever they relaxed to. At +1 one hole is trapped, within 4.2 Å of the chosen O, and may lie on other atoms. A single hole counts as trapped if two atoms have at least 0.45 of its spin in r²SCAN, by Hirshfeld's moments. r²SCAN tends to spread a hole, and to distort the film too little about it. It may find none where a hybrid would, and the hybrids' single points may bind one too weakly. That, or a missed form, would make the correlation energy U too low. So a hole was also relaxed in HSE06 directly, with the metals pushed back from one O near the defect, and the spin set there. It began from r²SCAN's lowest minimum, or from the form with no hole, and r²SCAN's starts may include its result. In \"HSE06, relaxed\", levels and comparisons between sites take the lower of the two forms, unless that hole went over 4.2 Å away. Where it's over 0.1 eV the lower, those comparisons leave out the other methods' values that involve this charge, as a film's means always do. They leave out those values in every method where HSE06's hole didn't stay at the defect, and r²SCAN's lies over 0.2 eV above one that spread or went elsewhere. A formation energy has the Fermi level at the same method's conduction edge and has Kumagai and Oba's correction for a charge's images. A level (q/q′) is the Fermi level at which those charges' lowest forms tie. Unless they say otherwise, levels are counted from the same method's conduction edge in the perfect cell, with its atoms at rest, so a positive one is in the band. The valence edge is that cell's highest filled level, and a level under it means that the holes would rather be in the band. Two charges' forms may lie at different places, and what is calculated from both then includes the energy of that move. The edges are from a 2×2×2 mesh through Γ. Electrons that spread over more than a quarter of the atoms are the band's, and give no value. Atoms' charges and spins, lengths and harmonic wavenumbers are r²SCAN's, the last with all but the defect's own atoms held. A free energy adds the ideal gases, those atoms' modes and an O₂'s spin states, less the chosen O's three modes for each O of the film that those atoms include or replace, and no other change in the film's vibrations or edges. To see whether the glass itself had relaxed, each of r²SCAN's forms was undone and relaxed, which can miss a gain. A form one hop away wasn't, and may include one. It's the end of a hop that was recorded, and others may end lower. In, Ga and Zn count as bonded to O, F or N within 2.65, 2.35 and 2.5 Å, and to Cl within 0.35 more. Two anions are bonded within 2.1 Å, or 2.3 with Cl. A metal's count of O leaves out an added O₂. Its bond to O is broken or made if it passes that length by 0.15 Å on both sides. Coordinates are in Å from the middle of the defect's anions, or from the O that has most of a lone hole, as are a form's distances to the chosen site and to other forms. The film's change leaves out any atom that is added or taken out, with its bonds.", "film's_making": "The film is modelled by 7 cubic, periodic and stoichiometric cells of 156 atoms, with no surface and no hydrogen of their own. A learned potential cooled each from a melt, at 30 K/ps from 1,900 to 700 K, at no pressure. Most compositions were cooled more slowly, but those like this one then tend to crystallise. 1 more of this film's cells was dropped for beginning to crystallise. r²SCAN relaxed the cells to zero pressure, though a cube keeps a shear stress of about 1 GPa, and aged them: it put a vacancy (neutral, and +2) or a proton at each O, or a hydride beside each metal atom, relaxed, undid that and relaxed again, and kept any form that was over 0.04 eV lower with no O–O or metal–metal bond. A wider search can still find lower ones. A sputtered or ALD film isn't made so, and its structure may differ.", "known_errors": "At 30 sites of ten such defects in three compositions, r²SCAN's search was repeated with up to twice the starts and other random shakes. Of their 55 forms, 51 kept their energy within 0.05 eV. The other four differed by 0.3 to 0.5 eV (20 to 35% of r²SCAN's mean gap), two each way, so a search can miss a lower form. In cells four times as large, relaxed again in r²SCAN at the lower cutoff and with no new search, 55 formation energies moved by 0.13 eV, and 39 levels by 0.12 (root mean squares; both about 9% of that gap). Those of charged added O, of two holes and of two trapped electrons moved by up to 0.5. One lone hole spread further there. At the same structures, 16 r²SCAN levels differed in VASP by 0.04 eV, and 47 formation energies by 0.08 (root mean squares; 3 and 6% of that gap). From each method's conduction edge, 27 two-electron levels of added O, and of N, F or Cl in an O's place, lay on average 0.60 eV higher in r²SCAN than in the RPA with G₀W₀'s edge, and 0.42 higher in HSE06 (20 and 14% of G₀W₀'s gap). DD-PBE0's and HISS's differed from the RPA's by 2 and 4% of it (root mean squares).", "lab_check": "No energy or level of this defect in an amorphous film was compared with a measurement, so those and their trends with composition are unchecked. We found no sound measured energy of a peroxide of In, Ga or Zn. In crystals, the enthalpies of making Li₂O₂, SrO₂ and BaO₂ from their metals' oxides and O₂ were compared with measured ones, at 298 K and with r²SCAN's harmonic modes. HSE06's were too high by 0.29 eV for each added O (a root mean square; 49% of their size), which misses our bar of 0.2 eV, DD-PBE0's by 49%, HISS's by 41% and r²SCAN's by 27%. HSE06's changes between metals were off by 17% of the measured changes, within our bar of 50%. In crystalline β-Ga₂O₃ a spin resonance is put down to a hole that traps itself on one O, though that is disputed. r²SCAN's search found none there, which is a miss. HSE06's direct relaxation was added after that, and so doesn't count, but traps one, with its level 0.14 eV (3% of the gap) over the valence edge. HSE06's gap of amorphous InGaZnO₄ is 21% under measured ones, and DD-PBE0's and HISS's are 8 to 9% over.", "cell": {"atoms": "Ga24 Zn48 O84", "side_Å": 12.61, "film's_density_g/cm³": 5.14}, "site": "cell 3, site 87, an O that was chosen for having the largest share of its cell's highest filled level in r²SCAN", "that_O_in_the_perfect_film": {"its_metals_(and_how_many_O_each_has)": "Zn at 1.86 Å (4 O), Zn at 1.87 Å (4 O), Zn at 1.87 Å (4 O)", "Bader_charge_e": -1.26, "electron's_potential_energy_over_the_mean_at_O_eV": 0.98, "atoms_within_3.5_Å_of_it_xyz": "O 0.00 0.00 0.00; Zn 1.06 -1.45 -0.47; Zn -1.48 0.29 -1.11; Zn -0.34 0.12 1.84; O 1.59 0.24 2.47; O -1.98 -1.33 -2.01; O -1.75 1.42 2.32; O 3.04 -1.07 -0.34; O -3.04 1.14 -0.01; O -0.85 -1.60 2.70; O 0.75 -3.18 0.74; O -1.43 1.48 -2.67; O 1.19 -2.57 -2.00"}, "cell's_gap_eV": {"r²SCAN": 1.33, "HSE06": 2.56, "DD-PBE0": 3.78, "HISS": 3.45, "HSE06, relaxed": 2.59}, "calculated_static_permittivity_in_the_correction": 10.6, "charges": [{"charge": "+2", "starting_structures": "49, of which 7 shared their charge with a band, or had no bond to hold it", "it_is": "a peroxide ion", "bonds": ["O–O at 1.519 Å"], "its_anions": [{"atom": "O", "its_metals_(and_how_many_O_each_has)": "Ga at 1.93 Å (4 O), Zn at 2.13 Å (4 O), Zn at 2.29 Å (4 O)", "Bader_charge_e": -0.72}, {"atom": "O", "its_metals_(and_how_many_O_each_has)": "Zn at 1.97 Å (4 O), Zn at 2.15 Å (4 O), Zn at 2.37 Å (5 O)", "Bader_charge_e": -0.7}], "from_the_chosen_site_Å": 3.06, "film's_change": {"furthest_move": "O by 0.84 Å", "move_over_0.5_Å": "3 O and 4 Zn", "bonds_broken": "5 Zn–O", "bonds_made": "1 Zn–O"}, "atoms_within_3.5_Å_xyz": "O -0.10 -0.74 0.11; O 0.10 0.74 -0.11; Zn 0.38 0.69 1.83; Zn 0.27 -1.32 -1.91; Ga -1.93 -1.28 0.37; Zn 1.92 1.13 -1.20; Zn -1.76 1.41 -1.41; O -1.22 -0.10 -2.52; O -2.86 0.30 0.18; O 2.08 -0.63 -1.91; O -1.31 1.30 2.50; O 1.82 -0.01 2.64; Ga -2.58 1.77 1.25; O -1.78 2.87 -0.02; O 0.89 2.02 -2.64", "its_own_atoms'_wavenumbers_cm⁻¹": [802, 480, 438, 293, 289, 214], "formation_energy_eV": {"r²SCAN": 4.31, "HSE06": 4.9, "DD-PBE0": 5.94, "HISS": 5.71, "HSE06, relaxed": 4.92}, "of_which_the_images'_correction_in_r²SCAN_eV": 0.56}, {"charge": "+1", "starting_structures": "12, of which 12 spread the hole over many atoms", "no_form_in_r²SCAN": "r²SCAN found none here.", "the_hole_as_it_relaxed_in_HSE06_directly,_with_that_method's_lengths_and_spins": {"atoms_with_at_least_0.1_of_the_hole's_spin": [{"atom": "O", "its_metals_(and_how_many_O_each_has)": "Zn at 1.93 Å (4 O), Zn at 1.98 Å (4 O), Zn at 2.01 Å (4 O)", "spin": 0.83}], "from_the_chosen_site_Å": 2.82, "from_the_other_charges'_forms_Å": {"+2": 2.0}, "film's_change": {"furthest_move": "Zn by 1.10 Å", "move_over_0.5_Å": "2 Zn and 3 O", "bonds_broken": "6 Zn–O", "bonds_made": "1 Zn–O"}, "formation_energy_eV": {"HSE06, relaxed": 2.2}}}], "levels_from_the_conduction_edge_eV": {"(+2/0)": {"r²SCAN": -2.15, "HSE06": -2.45, "DD-PBE0": -2.97, "HISS": -2.85, "HSE06, relaxed": -2.46}, "(+2/+1)": {"HSE06, relaxed": -2.72}, "(+1/0)": {"HSE06, relaxed": -2.2}}, "those_levels_over_the_valence_edge_eV": {"(+2/0)": {"r²SCAN": -0.82, "HSE06": 0.1, "DD-PBE0": 0.81, "HISS": 0.6, "HSE06, relaxed": 0.13}, "(+2/+1)": {"HSE06, relaxed": -0.13}, "(+1/0)": {"HSE06, relaxed": 0.39}}, "correlation_energy_U,_the_second_electron's_level_less_the_first's_eV": {"HSE06, relaxed": 0.52}, "notes": ["In r²SCAN the level (+2/0) is under the valence edge, so that charge's holes would rather be in the band.", "In relaxed HSE06 the level (+2/+1) is under the valence edge, so that charge's holes would rather be in the band."], "note_on_the_runs": "A run of rough relaxations has up to four, with the time of all and the steps of the longest.", "run_times": ["rough r²SCAN relaxations of a search, in our DFT code, 33 runs (156 atoms): 56 to 1,902 s each on 4 vCPUs (AMD EPYC, Intel Xeon).", "relaxations with a learned potential, and not DFT (156 atoms): 3 s on one shared H100.", "r²SCAN relaxation and single point, in our DFT code, 2 runs (156 atoms): 153 to 250 s each on 8 vCPUs (AMD EPYC).", "single points in HSE06, DD-PBE0, HISS, with the search for lower states, in our DFT code, 2 runs (156 atoms): 36 to 38 s each on one H100.", "HSE06 relaxation and single point, in our DFT code, 3 runs (156 atoms): 20 to 56 s each on one H100.", "r²SCAN force constants by finite differences, in our DFT code, 2 runs (156 atoms): 175 to 416 s each on 8 vCPUs (AMD EPYC).", "single points in r²SCAN, HSE06, DD-PBE0, HISS, with the search for lower states, in our DFT code (156 atoms): 112 s on one H100.", "single points in HSE06, with the search for lower states, in our DFT code (156 atoms): 38 s on one H100."]}